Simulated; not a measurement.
{"formula": "Sc5MgP6", "space_group": "C2/m", "property": "plasma frequency and Fermi velocity", "method": {"name": "r²SCAN", "program": "The DFT code and BoltzTraP2 26.3.1", "known_error": "In our tests on 28 metals, its plasma frequencies missed the measured ones by 13% in the median and were mostly too high, most of all in the magnets Fe and FeSn, at 1.7 and 2.6 times the measured."}, "notes": ["BoltzTraP2 interpolated the bands from 282 irreducible k-points. The sums over the Fermi surface are at 300 K, without spin–orbit coupling. The plasma frequency is Drude's, unscreened. All electrons are taken to have one mean free path λ, which isn't calculated. Correlations that make electrons heavier are left out."], "structure": {"cell": {"a": 6.529, "b": 11.317, "c": 6.523, "beta": 109.61}, "sites": [["Sc", "2a", 0, 0, 0], ["Sc", "4g", 0, 0.334, 0], ["Sc", "4h", 0, 0.1671, 0.5], ["Mg", "2d", 0, 0.5, 0.5], ["P", "4i", 0.2467, 0, 0.7528], ["P", "8j", 0.2473, 0.1686, 0.2487]], "relaxed_in": "r²SCAN", "starting_structure": "a calculated one from the Alexandria database"}, "values": {"plasma_frequency_eV": 2.95, "rms_fermi_velocity_1e5_m_per_s": 5.53, "resistivity_times_mean_free_path_1e-16_ohm_m2": 32.7, "lowest_plasma_frequency_eV": 2.9, "highest_plasma_frequency_eV": 2.98, "resistivity_times_mean_free_path_along_best_axis_1e-16_ohm_m2": 32.3, "resistivity_times_mean_free_path_along_worst_axis_1e-16_ohm_m2": 33.2}, "ground_state": {"method": "r²SCAN", "program": "dft", "energy_above_hull_meV_per_atom": 76, "magnetic_order": "none"}, "notes_on_the_results": {"notes": ["The plasma frequency is 2.98 eV at 6° from the normal to the bc plane, 2.96 along b and 2.90 at 6° from c, with a root mean square of 2.95. On their own k-mesh, these sums have 0.21 states per eV and atom at the Fermi level.", "The resistivity times λ is 32.3 × 10⁻¹⁶ Ω m² at 18° from the normal to the bc plane, 32.6 along b and 33.2 at 18° from c, with a harmonic mean of 32.7."]}, "run_times": {"this_property": ["r²SCAN single point with band energies, 3 runs (12 atoms, 6×6×6 k-mesh): from 8 s (bands at 94 k-points) to 10 s (bands at 320 k-points) on 16 vCPUs (AMD EPYC), summing to 28 s.", "BoltzTraP2, band interpolation and Boltzmann transport, 2 runs (12 atoms, 4 bands): 4 s (94 irreducible k-points) and 5 s (282 irreducible k-points) on 4 vCPUs (Intel Xeon).", "Together these used 8.1 vCPU-minutes."]}}